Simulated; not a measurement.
{"fragment": "H2O2", "formula": "H2O2", "covered_by": "(EtCp)*, 3 in the cell, or 1.9 a nm²", "abbreviations": {"EtCp": "ethylcyclopentadienyl, C7H9"}, "face": "Ir(111)", "about": "Part of a network of reactions for the thermal atomic layer deposition of Ir on itself. The slab was cut from the crystal at rev-vdW-DF2's lattice (a = 3.859 Å), and is 11.1 Å thick, with its lowest 67% of atoms held. In rev-vdW-DF2's tests of this slab with Cl, CO and an adatom, a finer k-mesh than the energies' moved an energy of adsorption by up to 0.02 eV (1.0%), a wider cell (where the site was the same) by 0.05 eV (2.3%), and more held layers by 0.06 eV (2.9%), where the percentages are of those energies' mean size.", "method": "Plane-wave PAW DFT in our DFT code. rev-vdW-DF2 made the structures and vibrations, from starts that learned potentials proposed, and r²SCAN+rVV10, optB88-vdW and RPBE are single points on those structures. optB88-vdW is close kin to rev-vdW-DF2, so their agreement shows little. RPBE has no dispersion, so it binds large fragments too weakly, to the slab and to each other. A star marks what is adsorbed. Energies are electronic, with no zero-point energy unless they say so. PET-MAD ran with D3 dispersion. The slab is Ir150, with its lowest 100 atoms held, in a cell of 1.61 nm² by 30 Å, with a dipole correction. Its k-mesh is 2×2 shifted for structures and 3×3 shifted for energies, which are extrapolated from a Gaussian smearing of 0.2 eV. Each energy had a search for lower electronic states. rev-vdW-DF2's also tested for a magnet, and the other methods have spin only where it found one. In a bond or a structure the slab's atoms are marked (s) and the layer's (l), and z is from the slab's highest atom under the layer alone. Atoms count as bonded within 1.22 times the sum of their covalent radii plus 0.1 Å, and hollows of different stacking aren't told apart. Wavenumbers are with the slab held still, so by the reduced mass the stretch of a bond to one of its atoms is too low, by up to about half where that atom is much the lighter. The layer is held still too, so the stretch of a heavy atom's bond to one of its light atoms can be several times too low. The layer's copies are spectators, and whatever the equation names is added to them. Every structure has that same count, which stay whole on the slab but are arranged anew, and its energy is taken against the layer alone, as its own search arranged it, which needn't be the lowest way. What is added can squeeze the spectators into the rest of a small cell, which can cost more than on a wide face at this coverage. Only a metal atom that is added, bare or in a complex, may bond to spectators, and not if one of its ligands is their like. Any other bond to one counts as another species, and so as another step. Whether such a layer would form, or last at a process's temperature, isn't tested here.", "the_layer_alone_in_rev-vdW-DF2": {"copies_by_their_bonds": {"C to 1 Ir (×5)": 3}}, "known_errors": ["Against 9 binding energies of H, O and small molecules on Ru, Rh and Ir, derived from measurements, the mean absolute error was 0.33 eV (29% of the mean size) in rev-vdW-DF2, 0.49 (43%) in r²SCAN+rVV10, 0.33 (29%) in optB88-vdW and 0.29 (25%) in RPBE. In rev-vdW-DF2, all of them were too strong. RPBE's error is mostly that of NH₃ and two alkanes, which it binds too weakly or not at all. In rev-vdW-DF2, 7 differences between them of over 0.2 eV (0.61 on average) were 25% off, and 100% had the right sign. So rev-vdW-DF2 missed our pass mark (0.2 eV and 25%, with differences under 50% off and 85% right in sign). Trends between faces are barely tested. No measured case had a halogen, a precursor or a large ligand, or was on Mo or a compound.", "That check is of clean faces. Among spectators only two values were checked, water's binding among O on Ru and CO's barrier to burning among O on Rh (with 0.44 of a layer, against the measured 0.5), and the mean absolute error was 0.18 eV (20% of the mean size) in rev-vdW-DF2, 0.33 (37%) in r²SCAN+rVV10, 0.18 (21%) in optB88-vdW and 0.27 (30%) in RPBE. These are too few for a pass.", "A lower arrangement may exist. A fragment that is no step's reactant has seldom had such a start.", "Of 161 random states and tops on covered faces, a search twice as long from another seed found one lower by over 0.1 eV for 29 (18%), by 1.12 eV at most, and only a higher one for 25. It found one for 1 of the 2 that had none.", "In 14 random cases with no spin in the narrower cells, VASP's r²SCAN+rVV10 gave the saddles' heights over their two ends within 0.008 eV of this program's on average (1.0% of their mean size), and 0.04 eV at worst."], "search": "The learned potential PET-MAD relaxed 69 starts, and then 32 changes to the lowest. Another learned potential relaxed the lowest again. DFT relaxed 4 of the proposed structures.", "reaction": "H2O2(g) → H2O2*", "its_energy_eV": {"covered": {"rev-vdW-DF2": -0.72, "r²SCAN+rVV10": -0.89, "optB88-vdW": -0.76, "RPBE": 0.17, "range": "1.06 eV, 167% of their mean size (0.17 eV without RPBE)", "signs": "differ, but only by RPBE's"}, "clean": {"rev-vdW-DF2": -0.66, "r²SCAN+rVV10": -0.84, "optB88-vdW": -0.66, "RPBE": -0.08}}, "rise_from_the_clean_face_eV": {"rev-vdW-DF2": -0.06, "r²SCAN+rVV10": -0.05, "optB88-vdW": -0.1, "RPBE": 0.25, "range": "0.35 eV, 304% of their mean size (0.05 eV without RPBE)", "signs": "differ, but only by RPBE's"}, "in_rev-vdW-DF2": {"bonded": "no bond to the slab", "bonded_on_the_clean_face": "O to 1 Ir", "bonds_to_the_slab_Å": "none, and the nearest contact is 2.37 Å", "own_bonds_Å": {"O1–H2": 1.01, "O1–O3": 1.48, "O3–H4": 0.99}, "bader_charge_e": -0.08, "bader_charges_e": {"O1": -0.56, "H2": 0.51, "O3": -0.57, "H4": 0.55}, "work_function_eV": {"the_layer_alone": 3.85, "with_it": 3.97}, "wavenumbers_cm-1": "74 82 129 134 239 389 559 726 1232 1370 3010 3294", "to_the_nearest_spectators_Å": ["O3–H(l) 2.48", "H4–H(l) 2.61", "H4–H(l) 2.61"], "structure_Å": "O1 0.00 0.00 2.74; H2 0.13 -0.54 1.89; O3 -0.12 1.35 2.13; H4 -1.11 1.44 2.02; H(l) 2.00 2.61 2.30; H(l) -2.98 -0.33 2.44; H(l) -1.87 3.23 3.76"}, "notes": ["Some of the clean face's values are from a cell of another width.", "H2O2* is bound differently on the clean face (O to 1 Ir), so the two faces' values are of unlike states."], "run_times": ["a search for a fragment's layers with the learned potential PET-MAD (262 atoms): 4,219 s on 16 vCPUs (AMD EPYC).", "anneals by molecular dynamics, and relaxations with a learned potential, and not DFT (198 atoms): 129 s on one shared H100.", "relaxations with a learned potential, and not DFT, 2 runs (198 to 202 atoms): 2 s each on one shared H100.", "rev-vdW-DF2 relaxation of a slab in our DFT code, 8 runs (198 to 202 atoms): 288 to 1,023 s each on 16 vCPUs (AMD EPYC, Intel Xeon).", "a run of our DFT code that needed more memory, 2 runs (198 atoms): 354 to 375 s each on 16 vCPUs (AMD EPYC).", "rev-vdW-DF2 single point on a slab in our DFT code, with a search for lower electronic states, 4 runs (198 to 202 atoms): 746 to 1,034 s each on 32 vCPUs (AMD EPYC).", "a search for a fragment's poses with the learned potential PET-MAD (154 atoms): 381 s on 16 vCPUs (AMD EPYC).", "a search for a fragment's poses among spectators with the learned potential PET-MAD (202 atoms): 1,391 s on 16 vCPUs (Intel Xeon).", "r²SCAN+rVV10 single point on a slab in our DFT code, with a search for lower electronic states (198 atoms): 1,107 s on 16 vCPUs (AMD EPYC).", "optB88-vdW single point on a slab in our DFT code, with a search for lower electronic states (198 atoms): 340 s on 16 vCPUs (AMD EPYC).", "RPBE single point on a slab in our DFT code, with a search for lower electronic states (198 atoms): 311 s on 16 vCPUs (AMD EPYC).", "rev-vdW-DF2 single point on a slab in our DFT code, with a search for lower electronic states (198 atoms): 130 s on 16 vCPUs (AMD EPYC).", "rev-vdW-DF2 force constants of an adsorbate by finite differences in our DFT code (202 atoms): 1,754 s on 16 vCPUs (Intel Xeon).", "r²SCAN+rVV10 single point on a slab in our DFT code, with a search for lower electronic states (202 atoms): 398 s on 32 vCPUs (AMD EPYC).", "optB88-vdW single point on a slab in our DFT code, with a search for lower electronic states (202 atoms): 307 s on 32 vCPUs (Intel Xeon).", "RPBE single point on a slab in our DFT code, with a search for lower electronic states (202 atoms): 167 s on 32 vCPUs (AMD EPYC)."]}